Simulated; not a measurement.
{"formula": "CaSeO4", "space_group": "P2_1/c", "property": "lattice thermal conductivity", "of": {"temperature_K": 600}, "method": {"name": "the phonons' Boltzmann equation with three-phonon, four-phonon and isotope scattering, and wave-like tunnelling between branches, on forces from r²SCAN", "program": "The DFT code, phono3py 4.13 and FourPhonon 1.3, with our own scripts for the force constants", "known_error": "In our tests near 300 K, some in PBEsol, crystals that were too anharmonic for this method or had imaginary modes came out at 0.3 to 4 times the measured value."}, "notes": ["The crystal is taken as perfectly ordered, and any mixing of its elements on one kind of site, as in a solid solution, would usually lower the conductivity, and greatly if their masses differ widely.", "An element's sites are numbered in the order in which the structure lists them.", "Wavevectors q are in the reciprocal axes of the conventional cell.", "The remaining notes are on the crystal's structure and ground state.", "A real form can lie above another if it is made at high pressure or temperature. DFT can also misrank two forms, as r²SCAN puts rutile above anatase, and hcp Co above bcc.", "The gap in r²SCAN is typically 20 to 30% too narrow, by our tests."], "caution": "Some of these results are doubtful; see the notes after them.", "structure": {"cell": {"a": 6.691, "b": 7.088, "c": 8.316, "beta": 127.12}, "sites": [["Ca", "4e", 0.1876, 0.149, 0.2788], ["Se", "4e", 0.3107, 0.6621, 0.195], ["O", "4e", 0.1197, 0.6546, 0.607], ["O", "4e", 0.1772, 0.5008, 0.2438], ["O", "4e", 0.3432, 0.6018, 0.0208], ["O", "4e", 0.3993, 0.2095, 0.1131]], "relaxed_in": "r²SCAN", "starting_structure": "a calculated one from the Materials Project"}, "values": {"conductivity_W_per_m_K": null}, "ground_state": {"method": "r²SCAN", "program": "dft", "energy_above_hull_meV_per_atom": 8, "magnetic_order": "none"}, "notes_on_the_results": {"notes": ["The conductivity isn't settled, since at 600 K the calculated widths of its phonons are on average 8.2% of their frequencies, and we trust this perturbation theory only up to 8%. The fitted force constants give no imaginary phonon.", "The solution itself came to 1.13 W/(m K), as a mean over directions. That and the figures below may be far off, and count as no values. In our tests, crystals that were too anharmonic mostly came out at 0.4 to 0.9 times their measured conductivities, but CuI at 4 times. The force constants were fitted to the forces in 70 randomly displaced supercells, with Born charges found by perturbation theory with r²SCAN.", "By direction, the solution came to 1.19 W/(m K) along a, 1.10 along b and 1.15 along c, and its principal values are 1.10, 1.11 and 1.19. The lowest lies along b.", "The heat capacity is 2.86 MJ/(m³ K). In displacements as large as classical thermal motion's, the cubic forces are 22% of the harmonic ones. The strongest bonds set that figure, which says little of a loosely held atom. Over all the modes, most of which carry little heat, the phonons' widths are on average 8.2% of their frequencies. Four-phonon collisions make 24% of the scattering of those that carry the heat.", "Half of the heat is carried by phonons below 57 cm⁻¹, and nine tenths below 334, in a spectrum that reaches 952 and whose widest gap runs from 492 to 839. Half is carried by free paths of over 2.4 nm, in modes that hold 1.0% of the heat capacity. Half is carried by phonons that are faster than 2.5 km/s, and half by those that live longer than 1.0 ps. These medians follow whichever modes still carry the heat, so more scattering can raise them.", "By frequency, in steps of 50 cm⁻¹ from zero, the shares of the heat are 39, 28, 13, 6, 3, 1, 1, 1, 3 and 2%, with 3% above 500. By branch, counted from the lowest at each wavevector, the first 6 carry 22, 20, 18, 3, 2 and 2%, and the other 66 together 33%.", "These are the 8 modes with the largest shares of the heat on this mesh of 245 wavevectors, each with its number of equivalent wavevectors, its frequency, speed and lifetime, and their joint share: branch 3 at q = (1/7, 0, 0), ×2, 48 cm⁻¹, 5.0 km/s, 3.0 ps, 3.0%; branch 3 at q = (1/7, 0, −1/5), ×2, 45 cm⁻¹, 5.0 km/s, 3.0 ps, 2.9%; branch 1 at q = (0, 1/7, 0), ×2, 18 cm⁻¹, 2.7 km/s, 12 ps, 2.5%; branch 3 at q = (1/7, 1/7, 0), ×4, 56 cm⁻¹, 4.5 km/s, 2.0 ps, 2.5%; branch 1 at q = (1/7, 0, 0), ×2, 24 cm⁻¹, 2.6 km/s, 7.9 ps, 2.2%; branch 1 at q = (0, 1/7, 1/5), ×4, 33 cm⁻¹, 2.7 km/s, 4.6 ps, 2.1%; branch 2 at q = (0, 1/7, 0), ×2, 22 cm⁻¹, 3.2 km/s, 6.8 ps, 2.0%; branch 3 at q = (0, 1/7, 0), ×2, 37 cm⁻¹, 5.4 km/s, 2.2 ps, 1.9%. The modes nearest Γ also stand for the longer waves that the mesh misses, so their shares, and those of the lowest frequencies, depend on the mesh. The four-phonon rates are sampled at random, so the lifetime and share of a mode that is scattered mostly that way can be far off.", "It would be 22% higher without four-phonon scattering, the same with one isotope of each element, and the same by relaxation times. Tunnelling between modes gives 53% of it, or 0.60 W/(m K), which is left out of the shares of the heat above. Our own correction for the longest sound waves, which phono3py's mesh samples poorly, gives 7% of the conductivity. In grains of 100 nm, whose walls scatter every phonon, it is 1.10 W/(m K), or 97% as much. That includes 0.60 W/(m K) of tunnelling, which was calculated again with the walls' scattering added to the modes' widths. Of the heat in those grains, tunnelling aside, half is carried below 63 cm⁻¹ and nine tenths below 372, and the lowest three branches carry 57%. With tunnelling, the conductivity within such a grain is 1.15 W/(m K) along a, 1.07 along b and 1.12 along c. Tunnelling isn't calculated again for the mean values without four-phonon scattering and with one isotope of each element, but is held at 0.60 W/(m K).", "By the fitted force constants, the lowest optical mode at Γ is 73 cm⁻¹, with 75% of its kinetic energy on O (29% on O4 and 26% on O2) and 18% on Ca; and the lowest mode of the waves that double the cell, at q = (0, 0, 1/2), is 49 cm⁻¹, with 44% of its kinetic energy on O (17% on O2), 31% on Se and 25% on Ca. A mode can be low because its atoms are heavy, so these shares needn't show which atom is held most loosely.", "At 600 K its phonons are strongly damped. Heat then also shifts their frequencies, which is left out, and can change the value by a third or more.", "A separate calculation of its harmonic spectrum, by frozen waves, found no imaginary mode at its own wavevectors.", "The remaining notes are on the crystal's structure and ground state.", "The crystal lies 8 meV per atom above another structure of this formula, one from the Materials Project in space group Cmce."]}, "run_times": {"this_property": ["Drawing of randomly displaced supercells: 3 s on 4 vCPUs (Intel Xeon).", "r²SCAN single point, 74 runs: from 9 s (72 atoms, 4 k-points) to 33 s (120 atoms, 2×2×2 k-mesh) on 16 vCPUs, summing to 19 min.", "r²SCAN DFPT permittivity and Born charges with their ground state (24 atoms, 36 k-points, further k-points of its own for the field's response): 21 s on 16 vCPUs (AMD EPYC).", "phono3py and FourPhonon, phonon Boltzmann transport with three-phonon scattering and randomly sampled four-phonon processes, after a fit of force constants to given forces (24 atoms, 245 three-phonon q-points): 6.1 min on 16 vCPUs (Intel Xeon).", "Together these used 6.7 vCPU-hours."]}}